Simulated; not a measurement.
{"formula": "Pr3InO", "space_group": "Pm-3m", "property": "optical response and colour of a metal", "method": {"name": "r²SCAN", "program": "our DFT code", "known_error": "In our tests on 21 metals, its reflectance near 633 nm missed the measured one by 4 percentage points in the median, but by 19 to 28 in copper, TiN and AuAl₂, and in an earlier test by 38 in VN."}, "notes": ["The spectrum is that of independent particles, without local fields or spin–orbit coupling. The free electrons' damping isn't calculated, but taken as 0.1 eV. The transitions between bands are smeared by 0.1 eV, and their lifetimes, which would smooth peaks and dips, are left out.", "A reflectance is a flat surface's at normal incidence, and the colour is that of its mirror reflection in daylight. They and ε are means over polarisations. The film is free-standing and has that mean ε, and the sunlight is AM1.5G. The sphere is far smaller than the wavelength, and a value for a range is a mean over photon energy. The dip is the lowest clear local minimum from 390 to 750 nm, and its place is only rough.", "The 4f electrons of Pr are held in the core, so every transition from or to them is missing.", "The lowest plasmon is taken as the first energy at which ε₁ rises through zero with an ε₂ under 2, or under 5 if that zero is sharp. The strongest peak of energy loss can lie far higher. Over 8 eV ε₁ often grazes zero, so the plasmon can be many eV wide, and another zero could have counted. Its energy hasn't been tested against measurement.", "The remaining notes are on the crystal's structure and ground state.", "Pr is calculated as trivalent, with its 4f electrons held in the core, so their moment and levels are left out. Its PAW file is pslibrary's, regenerated with an added f projector that was set by agreement with VASP."], "structure": {"cell": {"a": 5.02}, "sites": [["Pr", "3c", 0, 0.5, 0.5], ["In", "1a", 0, 0, 0], ["O", "1b", 0.5, 0.5, 0.5]], "relaxed_in": "r²SCAN", "starting_structure": "a measured one from the Crystallography Open Database"}, "values": {"unscreened_plasma_energy_of_free_electrons_eV": 3.98, "lowest_plasmon_eV": 8.02, "interband_onset_eV": null, "reflectance_percent": {"450 nm": 57, "550 nm": 61, "633 nm": 59, "650 nm": 58}, "permittivity_at_633_nm": {"ε1": -0.1, "ε2": 27}, "dip_in_reflectance": {"wavelength_nm": 470, "reflectance_percent": 56}, "interband_ε2": {"0.5 eV": 15, "0.75 eV": 22, "1 eV": 22, "1.25 eV": 22, "1.5 eV": 18, "2 eV": 26, "3 eV": 7.9, "5 eV": 8.3}, "plasmonic_quality_−ε1/ε2_at_633_nm": 0.0, "colour_CIELAB": {"L*": 82, "a*": -2, "b*": 3, "C*": 3}, "sunlight_absorbed_by_an_opaque_piece_percent": 44, "daylight_through_a_10_nm_film_percent": 21, "absorption_of_a_small_sphere_in_water_um2_per_um3": {"400 to 700 nm": 18, "700 to 1350 nm": 5.6}, "mean_interband_ε2_from_800_to_2500_nm": 21}, "ground_state": {"method": "r²SCAN", "program": "our DFT code", "energy_above_hull_meV_per_atom": 0, "magnetic_order_without_4f_moments": "none"}, "notes_on_the_results": {"notes": ["The mean ε₁ first rises through zero at 0.84 eV, but with an ε₂ of 25 that is too damped to count as a plasmon. The lowest zero that is sharp, or has little loss, is the plasmon at 8.02 eV.", "Up to 8 eV, the mean ε₂ of the transitions between bands has local peaks of 24 at 1.1 eV, 27 at 1.9 eV and 8.7 at 4.9 eV. It is already over 1 at 0.3 eV, the lowest energy that is looked at, so no onset is given. A clear window, in which it stays under 1 just above the plasmon, is looked for only where the plasmon lies under 5 eV.", "Between 0.5 and 5 eV, a small sphere of it in water absorbs with its most prominent peak at 3.20 eV, where its cross-section for each volume is 66 μm² per μm³ and ε is −3.0 + 5.1i. The sphere's plasmon needs ε₁ near −3.5 and a small ε₂."]}, "run_times": {"this_property": ["Our DFT code, r²SCAN single point with independent-particle optics (5 atoms, 500 k-points, 51 empty bands): 53 s on 4 vCPUs (AMD EPYC)."]}}